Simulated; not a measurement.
{"formula": "Hg3MoSe2F6", "space_group": "P-1", "property": "effective masses", "method": {"name": "r²SCAN+U without spin–orbit coupling or phonons, as the bare bands' conductivity masses, averaged over each edge's carriers at 300 K", "program": "The DFT code and BoltzTraP2 26.3.1"}, "notes": ["A carrier's mass is the harmonic mean over directions.", "The distance to the next band is the least at one k-point, among the states within 0.1 eV of the edge.", "A density-of-states mass is that of one band with both spins which would hold as many carriers.", "Spin–orbit coupling on its heavy atoms can change the masses markedly.", "The moments are held in their order, which a real crystal may have lost at 300 K. Another order, even of nearly the same energy, can halve or double a heavy mass.", "These masses can depend strongly on the U, and with the same U two codes differed by a quarter in one of our tests. Real carriers in such a crystal may hop as small polarons, which are left out.", "The remaining notes are on the crystal's structure and ground state.", "The gap in r²SCAN+U may be too narrow, but a U on Mo or W can also open a gap in a crystal that is really a metal.", "r²SCAN+U can choose the wrong magnetic order, or give one to a crystal that really has none.", "With a U, an order of the d orbitals can distort a crystal far more than it really does."], "caution": "Some of these results are doubtful; see the notes after them.", "values": {"electron_mass_mₑ": 0.68, "electron_masses_by_direction_mₑ": {"at 7° from b": 0.52, "normal to the ab plane": 0.65, "at 7° from a": 1.0}, "electron_density_of_states_mass_mₑ": 0.59, "effective_density_of_conduction_states_at_300_K_per_cm3": 1.1e+19, "conduction_bottom_at": "Γ", "distance_to_the_next_conduction_band_of_its_spin_eV": 0.46, "distance_to_the_conduction_bottom_of_the_other_spin_eV": 0.02, "hole_mass_mₑ": 4.4, "hole_masses_by_direction_mₑ": {"at 12° from c": 2.6, "at 27° from [1−10]": 5.0, "at 24° from the normal to the bc plane": 9.9}, "hole_density_of_states_mass_mₑ": 2.5, "effective_density_of_valence_states_at_300_K_per_cm3": 1e+20, "valence_top_at": "Γ", "distance_to_the_next_valence_band_of_its_spin_eV": 0.04, "distance_to_the_valence_top_of_the_other_spin_eV": 1.58}, "structure": {"cell": {"a": 4.856, "b": 7.139, "c": 7.594, "alpha": 117.8, "beta": 101.74, "gamma": 90.01}, "sites": [["Hg", "1a", 0, 0, 0], ["Hg", "1c", 0, 0.5, 0], ["Hg", "1f", 0.5, 0, 0.5], ["Mo", "1g", 0, 0.5, 0.5], ["Se", "2i", 0.3639, 0.8084, 0.1159], ["F", "2i", 0.2112, 0.3621, 0.6581], ["F", "2i", 0.2255, 0.777, 0.6578], ["F", "2i", 0.2341, 0.3994, 0.3008]], "relaxed_in": "r²SCAN+U (U = 2.7 eV on Mo)", "starting_structure": "a calculated one from the Alexandria database"}, "ground_state": {"method": "r²SCAN+U", "program": "dft", "energy_above_hull_meV_per_atom": 0, "magnetic_order": "ferromagnetic", "kind_of_order_is_decided_in_this_method": false}, "notes_on_the_results": {"notes": ["The remaining notes are on the crystal's structure and ground state.", "The crystal's relaxation began in space group C2/m with 12 atoms in the primitive cell, and didn't keep that symmetry.", "The magnetic order is undecided, since the lowest states are too close to rank with confidence.", "The gap depends on the order: in r²SCAN+U and on the same k-points, another state, with opposed spins and no net moment, has a gap that is 0.09 eV wider."], "on_the_method": {"known_error": "We have no test on magnets or on bands as narrow as its holes', whose masses depend strongly on the functional and the U, and whose real carriers often hop as small polarons."}}, "run_times": {"this_property": ["r²SCAN+U single point with band energies, 5 runs (12 atoms, 200 k-points, spin-polarised): from 17 s (bands at 218 k-points) to 64 s (bands at 295 k-points) on 16 vCPUs, summing to 3.1 min.", "BoltzTraP2, band interpolation and Boltzmann transport (12 atoms, 4 bands, 617 irreducible k-points): 9 s on 4 vCPUs (AMD EPYC).", "Together these used 50 vCPU-minutes."]}}